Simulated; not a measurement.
{"formula": "ThRhSi3", "space_group": "I4mm", "property": "electron–phonon coupling and superconductivity", "method": {"name": "Harmonic phonons and their coupling to the electrons by linear response in r²SCAN, without spin–orbit coupling, and then the isotropic Eliashberg equations, with an assumed μ* of 0.13, the conventional value (arXiv:cond-mat/9604124), which we take at the phonons' root mean square energy", "program": "dft", "known_error": "In our tests on 39 superconductors it gave 0.3 to 5.5 times the measured transition temperature, and typically 1.3 times, on 20 its λ was typically 1.5 times the value inferred from experiment, and a few metals that hardly superconduct, or don't, got transitions of up to 12 K."}, "notes": ["The mesh of phonons stands for a supercell 12 Å wide. The electrons' smearing of 0.4 eV, with which the phonons were calculated, can hide a weak charge-density wave. For the sums over the Fermi surface, the phonons and their coupling were interpolated onto a much denser mesh.", "Spin–orbit coupling is left out, which may matter with Th.", "Our own script gets the gap at 0 K, which is Δ and not 2Δ, from the isotropic transition by Mitrović's fit, the coherence length from that gap, and the penetration depth from λ and the plasma energy, as means over directions for a crystal without defects."], "caution": "Some of these results are doubtful; see the notes after them.", "values": {"electron_phonon_coupling_lambda": 0.44, "lambda_by_the_element_that_moves": {"Th": 0.11, "Rh": 0.09, "Si": 0.24}, "three_lowest_branches_share_of_lambda_percent": 24, "most_strongly_coupled_share_of_the_zone_that_gives_half_of_lambda_percent": 35, "superconducting_temperature_K": 0.63, "superconducting_temperature_at_other_mu_star_K": {"0.10": 1.3, "0.16": 0.26}, "superconducting_temperature_anisotropic_K": 0.67, "superconducting_temperature_by_mcmillans_formula_K": 0.76, "superconducting_temperature_by_allen_and_dynes_formula_K": 0.78, "superconducting_gap_meV": 0.097, "london_penetration_depth_nm": 59, "coherence_length_nm": 880, "sommerfeld_coefficient_with_phonon_enhancement_mJ_per_K2_per_mol_of_formula_units": 5.3, "states_of_both_spins_at_fermi_level_per_eV_per_atom": 0.32, "plasma_energy_eV": 4.0, "root_mean_square_fermi_speed_1e6_m_per_s": 0.58, "coupling_weighted_logarithmic_mean_phonon_energy_meV": 19, "coupling_weighted_root_mean_square_phonon_energy_meV": 25, "lambda_times_mean_square_phonon_energy_meV2": 270, "phonon_energy_below_which_half_of_lambda_lies_meV": 17, "highest_phonon_energy_meV": 51}, "measured": ["Measured: superconducting temperature 1.76 K (tI10)."], "structure": {"cell": {"a": 4.262, "c": 9.665}, "sites": [["Th", "2a", 0, 0, 0], ["Rh", "2a", 0, 0, 0.3439], ["Si", "2a", 0, 0, 0.5894], ["Si", "4b", 0, 0.5, 0.2357]], "relaxed_in": "r²SCAN", "starting_structure": "a calculated one from the Materials Project"}, "ground_state": {"method": "r²SCAN", "program": "dft", "energy_above_hull_meV_per_atom": 0, "magnetic_order": "none"}, "notes_on_the_results": {"notes": ["The anisotropic transition temperature is from equations that let the gap vary over the Fermi surface, and follow the density of states away from the Fermi level. At a quarter of that temperature, the middle 90% of the states at the Fermi level have gaps of 0.076 to 0.122 meV, a spread of 46% of their mean. With a transition under 1 K, that spread is unsure, and isn't among the values.", "With an eighth of the points on the mesh for the Fermi surface, λ comes out within 1%, and the transition within 0.1 K. The full mesh's density of states is within 3% of the converged one. The phonons' own mesh wasn't refined. At q = (0.5, 0, 0.5) in the reciprocal axes of the cell that is given, where a distortion would double the primitive cell, the phonons are merely interpolated, so an instability there could be missed."]}, "run_times": {"this_property": ["r²SCAN single point, 2 runs (5 atoms): 7 s (128 k-points) and 18 s (972 k-points) on 4 vCPUs (Intel Xeon).", "r²SCAN relaxation, 2 runs (5 atoms, 5 steps): 17 s (432 k-points) and 27 s (972 k-points) on 4 vCPUs (Intel Xeon).", "r²SCAN DFPT electron–phonon coupling with its ground state, Boltzmann resistivity and Eliashberg equations (5 atoms, 432 k-points, 16-point q-mesh, 8,192-point fine k- and q-mesh): 67 min on 16 vCPUs (Intel Xeon).", "Together these used 18 vCPU-hours."]}}